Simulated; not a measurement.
{"formula": "Sr2CdO2Br2", "space_group": "C2/m", "property": "electric field gradients and quadrupole couplings", "method": {"name": "r²SCAN", "program": "dft", "known_error": "In our tests on 74 crystals, 83 quadrupole couplings of various elements lay typically 10% from the measured ones, and within 25% four times in five, though small ones can be far off."}, "notes": ["The gradients are for atoms at rest. Vzz is the tensor's principal value of largest size. A coupling is the size of eQVzz/h, for the isotope's tabulated quadrupole moment Q (Stone, IAEA, INDC(NDS)-0833, 2021).", "The remaining notes are on the crystal's structure and ground state.", "The gap in r²SCAN is typically 20 to 30% too narrow, by our tests."], "structure": {"cell": {"a": 12.226, "b": 4.031, "c": 7.83, "beta": 122.52}, "sites": [["Sr", "4i", 0.1966, 0, 0.7682], ["Cd", "2a", 0, 0, 0], ["O", "4i", 0.1857, 0, 0.0699], ["Br", "4i", 0.426, 0, 0.6449]], "relaxed_in": "r²SCAN", "starting_structure": "a guess, made by putting other elements into another crystal's structure, and relaxing or resizing it with learned potentials"}, "values": {"sites": {"Sr": {"Vzz_1e21_V_per_m2": 7.82, "asymmetry": 0.68, "isotope": "87Sr", "quadrupole_coupling_size_MHz": 57.7, "highest_NQR_line_MHz": 9.24}, "Cd": {"Vzz_1e21_V_per_m2": -34.7, "asymmetry": 0.09}, "O": {"Vzz_1e21_V_per_m2": 7.92, "asymmetry": 0.01, "isotope": "17O", "quadrupole_coupling_size_MHz": 4.9, "highest_NQR_line_MHz": 1.47}, "Br": {"Vzz_1e21_V_per_m2": -3.28, "asymmetry": 0.74, "Vzz_axis": "at 86° to its shortest bond (to Cd)", "isotope": "79Br", "quadrupole_coupling_size_MHz": 24.5, "highest_NQR_line_MHz": 13.3}}}, "ground_state": {"method": "r²SCAN", "program": "dft", "energy_above_hull_meV_per_atom": 0, "magnetic_order": "none"}, "notes_on_the_results": {"notes": ["By Löwdin's projections, Br's p orbital along the axis of Vzz holds 1.83 electrons, and the two across it 1.83 each on average. These counts move charge from anions to cations, so they compare only between sites with like neighbours, and to about 0.03 electron. In our tests an imbalance of under 0.2 electron followed the gradient poorly."]}, "run_times": {"this_property": ["r²SCAN single point with electric field gradients (7 atoms, 240 k-points): 18 s on 4 vCPUs (Intel Xeon).", "r²SCAN single point (7 atoms, 240 k-points): 24 s on 4 vCPUs (Intel Xeon).", "Together these used 2.8 vCPU-minutes."]}}